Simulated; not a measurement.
{"formula": "Y3Ag4InS8", "space_group": "R-3m", "property": "lattice thermal conductivity", "of": {"temperature_K": 600}, "method": {"name": "the phonons' Boltzmann equation with three-phonon, four-phonon and isotope scattering, and wave-like tunnelling between branches, on forces from r²SCAN+rVV10", "program": "The DFT code, phono3py 4.13 and FourPhonon 1.3, with our own scripts for the force constants", "known_error": "In our tests near 300 K, some in PBEsol, crystals that were too anharmonic for this method or had imaginary modes came out at 0.3 to 4 times the measured value."}, "notes": ["The crystal is taken as perfectly ordered, and any mixing of its elements on one kind of site, as in a solid solution, would usually lower the conductivity, and greatly if their masses differ widely.", "An element's sites are numbered in the order in which the structure lists them.", "Wavevectors q are in the reciprocal axes of the conventional cell.", "The remaining notes are on the crystal's structure and ground state.", "r²SCAN+rVV10 puts Cu's and Ag's filled d levels too high, so such a compound's gap is typically 0.6 to 1.1 eV too narrow, and can close."], "caution": "Some of these results are doubtful; see the notes after them.", "values": {"conductivity_W_per_m_K": null}, "structure": {"cell": {"a": 7.877, "c": 18.574}, "sites": [["Ag", "3a", 0, 0, 0], ["Ag", "9e", 0.5, 0, 0], ["Y", "9d", 0.5, 0, 0.5], ["In", "3b", 0, 0, 0.5], ["S", "6c", 0, 0, 0.2466], ["S", "18h", 0.1629, 0.8371, 0.5807]], "relaxed_in": "r²SCAN+rVV10", "starting_structure": "a calculated one from the Alexandria database"}, "ground_state": {"method": "r²SCAN+rVV10", "program": "dft", "energy_above_hull_meV_per_atom": 43, "magnetic_order": "none"}, "notes_on_the_results": {"notes": ["The conductivity isn't settled, since in displacements as large as thermal motion's at 600 K the cubic forces are 32.2% of the harmonic ones, and we trust force constants of the lattice at rest only up to 30%. The fitted force constants give no imaginary phonon.", "Its phonons' widths are on average 39.5% of their frequencies, counting none as over 100%, where we trust this perturbation theory only up to 8%. Without four-phonon scattering, whose calculated rates are unsure once they are so high, the mean width would be 19.7%. The solution itself came to 0.46 W/(m K), as a mean over directions. That and the figures below may be far off, and count as no values. In our tests, crystals that were too anharmonic mostly came out at 0.4 to 0.9 times their measured conductivities, but CuI at 4 times. The force constants were fitted to the forces in 84 randomly displaced supercells, without the long-range forces of Born charges, for which the crystal's gap in r²SCAN+rVV10 is too narrow.", "By direction, the solution came to 0.52 W/(m K) in the plane of a and b, and 0.33 along c.", "The heat capacity is 1.96 MJ/(m³ K). In displacements as large as classical thermal motion's, the cubic forces are 32% of the harmonic ones. The strongest bonds set that figure, which says little of a loosely held atom. Over all the modes, most of which carry little heat, the phonons' widths are on average 39.5% of their frequencies, and would be 19.7% without four-phonon scattering. Four-phonon collisions make 38% of the scattering of those that carry the heat.", "Half of the heat is carried by phonons below 115 cm⁻¹, and nine tenths below 236, in a spectrum that reaches 313. Half is carried by free paths of over 0.23 nm, in modes that hold 8.7% of the heat capacity. Half is carried by phonons that are faster than 1.7 km/s, and half by those that live longer than 0.17 ps. These medians follow whichever modes still carry the heat, so more scattering can raise them.", "By frequency, in steps of 50 cm⁻¹ from zero, the shares of the heat are 24, 16, 31, 10, 13 and 6%, with 1% above 300. By branch, counted from the lowest at each wavevector, the first 6 carry 7, 4, 4, 1, 5 and 1%, and the other 42 together 77%.", "These are the 8 modes with the largest shares of the heat on this mesh of 441 wavevectors, each with its number of equivalent wavevectors, its frequency, speed and lifetime, and their joint share: branch 5 at q = (1/7, 0, 0), ×6, 32 cm⁻¹, 3.7 km/s, 0.83 ps, 3.7%; branch 1 at q = (0, 1/7, 1/3), ×6, 17 cm⁻¹, 1.9 km/s, 1.9 ps, 1.9%; branch 1 at q = (1/7, 0, 1/3), ×6, 19 cm⁻¹, 2.0 km/s, 1.5 ps, 1.5%; branch 2 at q = (0, 1/7, 1/3), ×6, 18 cm⁻¹, 1.9 km/s, 1.6 ps, 1.4%; branch 3 at q = (1/7, 1/7, 1/3), ×12, 30 cm⁻¹, 2.0 km/s, 0.61 ps, 1.1%; branch 1 at q = (1/7, 0, 0), ×6, 11 cm⁻¹, 1.8 km/s, 0.94 ps, 1.0%; branch 5 at q = (1/7, 0, 1/3), ×6, 35 cm⁻¹, 3.0 km/s, 0.42 ps, 1.0%; branch 6 at q = (0, 1/7, 1/3), ×6, 38 cm⁻¹, 3.6 km/s, 0.27 ps, 0.9%. The modes nearest Γ also stand for the longer waves that the mesh misses, so their shares, and those of the lowest frequencies, depend on the mesh. The four-phonon rates are sampled at random, so the lifetime and share of a mode that is scattered mostly that way can be far off.", "It would be 22% higher without four-phonon scattering, the same with one isotope of each element, and the same by relaxation times. Tunnelling between modes gives 78% of it, or 0.35 W/(m K), which is left out of the shares of the heat above. In grains of 100 nm, whose walls scatter every phonon, it is 0.45 W/(m K), or 98% as much. That includes 0.35 W/(m K) of tunnelling, which was calculated again with the walls' scattering added to the modes' widths. Of the heat in those grains, tunnelling aside, half is carried below 115 cm⁻¹ and nine tenths below 236, and the lowest three branches carry 14%. With tunnelling, the conductivity within such a grain is 0.52 W/(m K) along a, 0.52 along b and 0.33 along c. Tunnelling isn't calculated again for the mean values without four-phonon scattering and with one isotope of each element, but is held at 0.35 W/(m K).", "By the fitted force constants, the lowest optical mode at Γ is 22 cm⁻¹, with 79% of its kinetic energy on Ag (71% on Ag2) and 12% on Y; and the lowest mode of the waves that double the cell, at q = (0, 1/2, 1), is 29 cm⁻¹, with 86% of its kinetic energy on Ag (86% on Ag2). Under 40 cm⁻¹ the fit can be off by tens of cm⁻¹, and can hide a weak instability. A mode can be low because its atoms are heavy, so these shares needn't show which atom is held most loosely.", "At 600 K its phonons are strongly damped. Heat then also shifts their frequencies, which is left out, and can change the value by a third or more. This cell is nearly made up of copies of a smaller one, whose branches it folds together, so tunnelling's share isn't settled. In our test, on structures that a learned potential relaxed and with its forces, practically pure MgO, Si and AlN in cells of 16 to 64 atoms got 11 to 25% less conductivity than in their own cells, and up to 22% of it counted as tunnelling, against under 1%.", "A separate calculation of its harmonic spectrum, by frozen waves, found no imaginary mode at its own wavevectors.", "The remaining notes are on the crystal's structure and ground state.", "The crystal's relaxation began in space group C2/m with 16 atoms in the primitive cell, and ended within 0.03 Å of the higher symmetry of space group R-3m."]}, "run_times": {"this_property": ["Drawing of randomly displaced supercells: 2 s on 4 vCPUs (AMD EPYC).", "r²SCAN+rVV10 single point, 88 runs: from 21 s (64 atoms, 16 k-points) to 2.7 min (80 atoms, 24 k-points) on 16 vCPUs, summing to 89 min.", "phono3py and FourPhonon, phonon Boltzmann transport with three-phonon scattering and randomly sampled four-phonon processes, after a fit of force constants to given forces (16 atoms, 441 three-phonon q-points): 3.3 min on 16 vCPUs (AMD EPYC).", "Together these used 25 vCPU-hours."]}}